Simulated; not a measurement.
{"subject": "Segregation of P in place of Si to the coincidence interface of tetragonal MoSi2(110) with Ti-terminated TiN(111)", "series": ["Guests in place of Si at the coincidence interface of tetragonal MoSi2(110) with Ti-terminated TiN(111), in which the guest changes", "P in place of Si at the interfaces of MoSi2 (C11b), in which the other material or the faces that meet changes"], "method": "Plane-wave PAW r²SCAN, at a cutoff of 510 eV, with no spin–orbit coupling, zero-point energy or entropy. The periodic cell has 135 sites and one guest for every 0.71 nm² of the interface, 9.0 Å from its images. Its size is fixed, and its second interface, whose atoms are held, is 13.6 Å away across the MoSi2. The learned potential PET-MAD proposed forms at the interface from 63 starts. r²SCAN relaxed 6 of those forms, mostly the likeliest to be lowest. The perfect crystal, in a cell of 81 sites, was searched likewise. Throughout, the perfect crystal included, the guest replaces one Si atom. It may prefer another sort of site, which isn't compared here. A guest beside a vacancy wasn't tried, and a large one may lie lower there. Nor was it tried on the sites of the TiN or inside that, where it may lie lower. Relaxations ran to 0.015 eV/Å, looser than the program's default, on 6 k-points with a Gaussian smearing of 0.25 eV. Each energy is a single point on 35 k-points, at a smearing of 0.15 eV, with a search for lower electronic states, extrapolated to no smearing. In those the program solves a few k-points and interpolates to the rest, which isn't its default, and the search's trials take a coarser mesh. The other cells' meshes are about as dense. The other methods are such single points on r²SCAN's lowest structures, scaled to their own volume of MoSi2: PBEsol (480 eV, lengths × 0.9978) and RPBE (480 eV, lengths × 1.0101). Neighbours are an element's atoms up to 1.25 times as far as its nearest. A segregation energy is a form's energy less that of the guest's lowest form in the perfect crystal, so a negative one means that the interface binds it. The perfect crystal's lowest form was also relaxed in r²SCAN in a cell of 432 sites. That changes its lowest energy by -0.05 eV in r²SCAN, -0.05 eV in PBEsol and -0.05 eV in RPBE, and the segregation energies count from there. Whether the guest would dissolve or precipitate isn't tested.", "known_errors": "In our tests on 6 cases at interfaces, twice the area moved the lowest segregation energy by 0.04 eV on average (8% of the mean size, and at most 0.11 eV), and the change in the work of separation by 0.07 eV on average (8% of the mean size, and at most 0.18 eV). Harder searches on other potentials found a form over 0.05 eV lower, in the bulk or at the interface, in none of 20 random cases, and on the faces in 4 of 20. None of those tests had a compound wire or SiO2. In MoSi2 and WSi2 a defect's energy can converge slowly with the cell's size. So a weak binding's sign may differ at a lower coverage. ", "lab_check": "Too few measurements could be compared to pass or fail our segregation energies at interfaces. Against the only one, a loosely measured enthalpy at Al's interface with Al₂O₃, r²SCAN bound the guest too weakly, by 57% of the measured size.", "clean_interface": {"method": "r²SCAN", "surface_cells_of_wire_and_partner": [4, 9], "angle_between_their_shortest_lattice_vectors_deg": 0.1, "wire_strain_percent": 0, "partner_principal_strains_percent": [0.9, 0.6], "wire_thickness_A": 13.6, "partner_thickness_A": 9.6, "wire_atoms_in_a_full_layer": 12, "wire_atoms_added_at_the_interface": 0, "wires_outer_layers": [{"atoms": 12, "spacing_from_the_partners_first_layer_A": 2.34}], "pairs_across_the_interface": {"Mo-N": {"shortest_A": 3.6}, "Mo-Ti": {"shortest_A": 2.52, "within_3.77_A": {"pairs_per_nm2": 24.0, "mean_A": 3.26}}, "Si-N": {"shortest_A": 3.49}, "Si-Ti": {"shortest_A": 2.47, "within_3.25_A": {"pairs_per_nm2": 19.8, "mean_A": 2.66}}}, "work_of_separation_J_m2": 4.33, "work_of_parting_one_layer_within_the_wire_J_m2": 3.93, "found_by": "learned potentials' searches over translations and the number of the wire's formula units, with the lowest forms relaxed in r²SCAN. The orientation and termination were chosen, and the interface was kept sharp."}, "in_the_perfect_crystal": [{"form": "in place of Si", "r²SCAN": {"site_without_the_guest": {"neighbours": "9 Si at a mean 2.88 Å and 5 Mo at a mean 2.60 Å", "Voronoi_volume_A3": 13.4}, "guest_to_neighbours_A": {"Mo": [2.56, 2.56, 2.56, 2.56, 2.63], "Si": [2.59, 2.67, 2.67, 2.67, 2.67, 3.22, 3.22, 3.22, 3.22]}, "guest_Voronoi_volume_A3": 13.4, "largest_move_of_the_host_A": 0.05, "guest_Bader_charge_e": -0.76, "guest_Hirshfeld_moment_muB": 0.0}, "PBEsol": {"guest_Hirshfeld_moment_muB": 0.0}, "RPBE": {"guest_Hirshfeld_moment_muB": 0.0}}], "at_the_interface": [{"form": "in place of Si, 1.4 Å from the plane", "such_places_per_nm2": 1.41, "r²SCAN": {"site_without_the_guest": {"neighbours": "4 Mo at a mean 2.57 Å, 6 Si at a mean 2.72 Å and 1 Ti at a mean 2.47 Å", "Voronoi_volume_A3": 13.1}, "guest_to_neighbours_A": {"Ti": [2.39], "Mo": [2.44, 2.56, 2.58, 2.59], "Si": [2.51, 2.62, 2.62, 2.64, 3.09, 3.09]}, "guest_Voronoi_volume_A3": 13.0, "largest_move_of_the_host_A": 0.06, "guest_Bader_charge_e": -0.98, "guest_Hirshfeld_moment_muB": 0.0, "segregation_energy_eV": -0.6}, "PBEsol": {"guest_Hirshfeld_moment_muB": 0.0}, "RPBE": {"guest_Hirshfeld_moment_muB": 0.0}}, {"form": "in place of Si, 1.4 Å from the plane (the tightest site)", "such_places_per_nm2": 1.41, "r²SCAN": {"site_without_the_guest": {"neighbours": "4 Mo at a mean 2.58 Å, 6 Si at a mean 2.70 Å and 1 Ti at a mean 2.47 Å", "Voronoi_volume_A3": 12.9}, "guest_to_neighbours_A": {"Ti": [2.39], "Mo": [2.42, 2.58, 2.6, 2.6], "Si": [2.5, 2.59, 2.59, 2.61, 3.08, 3.08]}, "guest_Voronoi_volume_A3": 12.9, "largest_move_of_the_host_A": 0.06, "guest_Bader_charge_e": -1.01, "guest_Hirshfeld_moment_muB": 0.0, "segregation_energy_eV": -0.53}}, {"form": "in place of Si, 1.1 Å from the plane", "such_places_per_nm2": 2.82, "r²SCAN": {"site_without_the_guest": {"neighbours": "4 Mo at a mean 2.62 Å, 5 Si at a mean 2.76 Å, 2 Ti at a mean 2.71 Å and 3 N at a mean 3.94 Å", "Voronoi_volume_A3": 14.2}, "guest_to_neighbours_A": {"Mo": [2.51, 2.59, 2.61, 2.67], "Si": [2.61, 2.64, 2.75, 2.76], "Ti": [2.63, 2.65], "N": [3.44, 4.12, 4.16]}, "guest_Voronoi_volume_A3": 14.0, "largest_move_of_the_host_A": 0.08, "guest_Bader_charge_e": -1.02, "guest_Hirshfeld_moment_muB": 0.0, "segregation_energy_eV": -0.2}}, {"form": "in place of Si, 1.1 Å from the plane (the roomiest site)", "such_places_per_nm2": 1.41, "r²SCAN": {"site_without_the_guest": {"neighbours": "4 Mo at a mean 2.62 Å, 6 Si at a mean 2.85 Å, 3 Ti at a mean 2.91 Å and 3 N at a mean 3.94 Å", "Voronoi_volume_A3": 14.2}, "guest_to_neighbours_A": {"Mo": [2.55, 2.55, 2.62, 2.66], "Si": [2.62, 2.73, 2.74, 2.74, 3.28, 3.28], "Ti": [2.64, 2.64], "N": [3.44, 4.15, 4.15]}, "guest_Voronoi_volume_A3": 14.2, "largest_move_of_the_host_A": 0.06, "guest_Bader_charge_e": -1.01, "guest_Hirshfeld_moment_muB": 0.0, "segregation_energy_eV": -0.16}}, {"form": "in place of Si, 1.1 Å from the plane", "such_places_per_nm2": 2.82, "r²SCAN": {"site_without_the_guest": {"neighbours": "4 Si at a mean 2.64 Å, 4 Mo at a mean 2.63 Å and 3 Ti at a mean 2.89 Å", "Voronoi_volume_A3": 14.1}, "guest_to_neighbours_A": {"Mo": [2.5, 2.59, 2.65, 2.71], "Si": [2.57, 2.64, 2.76, 2.78], "Ti": [2.61, 2.63]}, "guest_Voronoi_volume_A3": 14.1, "largest_move_of_the_host_A": 0.06, "guest_Bader_charge_e": -1.05, "guest_Hirshfeld_moment_muB": 0.0, "segregation_energy_eV": -0.16}}, {"form": "in place of Si, 1.1 Å from the plane", "such_places_per_nm2": 1.41, "r²SCAN": {"site_without_the_guest": {"neighbours": "4 Si at a mean 2.66 Å, 4 Mo at a mean 2.63 Å and 3 Ti at a mean 2.88 Å", "Voronoi_volume_A3": 14.2}, "guest_to_neighbours_A": {"Mo": [2.54, 2.54, 2.68, 2.68], "Si": [2.59, 2.75, 2.75, 2.79], "Ti": [2.61, 2.61, 3.24], "N": [3.5, 3.97, 3.97]}, "guest_Voronoi_volume_A3": 14.2, "largest_move_of_the_host_A": 0.05, "guest_Bader_charge_e": -1.05, "guest_Hirshfeld_moment_muB": 0.0, "segregation_energy_eV": -0.15}}], "lowest_form": {"segregation_energy_eV": {"r²SCAN": -0.6, "PBEsol": -0.56, "RPBE": -0.56}, "agreement": "The methods agree on the sign. In r²SCAN, PBEsol and RPBE the interface binds the guest. They span 0.04 eV, or 7% of the largest."}, "cohesion": {"method": "The cell is parted between its two materials by 13 Å of vacuum, with a dipole correction, and relaxed. The change in the work of separation is the guest's energy on the faces less that in its lowest form at the interface (Rice and Wang's measure), so a positive one strengthens it and a negative one embrittles it. This is ideal brittle parting, with no plasticity, and it matters only as far as the guest gathers there. r²SCAN relaxed 3 of the potential's forms on the faces. The two materials stay joined at the cell's second interface.", "lab_check": "This sort missed its lab check, of the sign of a guest's effect on adhesion. With the guest in the lowest form that counted on either face, r²SCAN (in some cases r²SCAN+rVV10) had the right sign in 12 of 13 cases where it lowers a measured adhesion, and in 6 of 11 where it raises one (3 of 11 before we found values on oxides' faces unsound, and stopped counting them). With the guest kept on the wire's face those were 9 of 13 and 9 of 11. Most of the measurements are loose, and a bare face can be far more reactive than a real one.", "doubts": ["Some of these results are doubtful; see the notes after them."], "with_the_guest_on_the_face_of_the_wire": {"form": "in place of Si, in the outermost plane of the face of MoSi2", "r²SCAN": {"site_without_the_guest": {"neighbours": "4 Si at a mean 2.61 Å and 4 Mo at a mean 2.61 Å"}, "guest_to_neighbours_A": {"Mo": [2.52, 2.52, 2.56, 2.64], "Si": [2.56, 2.65, 2.73, 2.73, 3.19, 3.19]}, "largest_move_of_the_host_A": 0.09, "guest_Bader_charge_e": -0.74, "guest_Hirshfeld_moment_muB": 0.0, "change_in_work_function_eV": 0.07, "segregation_energy_eV": -0.38}, "PBEsol": {"guest_Hirshfeld_moment_muB": 0.0}, "RPBE": {"guest_Hirshfeld_moment_muB": 0.0}, "change_in_work_of_separation_eV_per_guest": {"r²SCAN": 0.23, "PBEsol": 0.21, "RPBE": 0.14}, "at_this_coverage": {"r²SCAN": {"J_m2": 0.05, "percent_of_the_clean_work": 1.2}}, "agreement": "The methods agree on the sign. In r²SCAN, PBEsol and RPBE it raises the work of this parting, which isn't the easiest. They span 0.09 eV, or 39% of the largest."}, "with_the_guest_on_the_face_of_the_other_material": {"form": "1.8 Å beyond the outermost plane of the face of TiN, with one Si site left empty on the other face", "r²SCAN": {"site_without_the_guest": {"neighbours": "4 Si at a mean 2.61 Å and 4 Mo at a mean 2.61 Å"}, "guest_to_neighbours_A": {"Ti": [2.43, 2.44, 2.44], "N": [3.35, 3.35, 3.36]}, "largest_move_of_the_host_A": 0.07, "guest_Bader_charge_e": -1.33, "guest_Hirshfeld_moment_muB": 0.07, "change_in_work_function_eV": 0.29, "segregation_energy_eV": -1.35}, "PBEsol": {"guest_Hirshfeld_moment_muB": 0.0}, "RPBE": {"guest_Hirshfeld_moment_muB": 0.0}, "change_in_work_of_separation_eV_per_guest": {"r²SCAN": -0.75, "PBEsol": -0.19, "RPBE": -0.76}, "at_this_coverage": {"r²SCAN": {"J_m2": -0.17, "percent_of_the_clean_work": -3.9}}, "agreement": "The methods agree on the sign. In r²SCAN, PBEsol and RPBE it lowers the work of separation of the interface. They span 0.57 eV, or 75% of the largest."}, "notes_on_the_results": {"doubts": ["In r²SCAN, PBEsol and RPBE, on the faces, the cell without the guest is magnetic, and the guest can change its moments.", "The clean MoSi2 parts more easily within itself, so this isn't where the joint would break, and its own atoms may also gain by staying on the other face."]}}, "structure": {"about": "The lowest form at the interface, relaxed in r²SCAN, in Å, from the guest outwards. The interface is normal to z.", "cell": [[9.035, 0.0, 0.0], [4.496, 7.837, 0.0], [1.122, 0.65, 23.159]], "atoms": "P 0.00 0.00 0.00; Ti -0.03 -0.02 2.39; Mo -1.13 -0.65 -2.06; Si 1.14 0.66 -2.14; Mo 2.22 1.28 0.11; Mo -2.24 1.28 0.13; Mo 0.00 -2.58 0.13; Si 0.01 2.61 0.26; Si 2.27 -1.29 0.26; Si -2.28 -1.32 0.25; Si 1.14 -1.98 -2.08; Si -1.15 1.97 -2.09; Ti -1.54 -2.61 2.50; Ti -3.03 -0.03 2.50; Ti 1.54 -2.61 2.50; Ti -1.50 2.64 2.50; Ti 3.01 -0.03 2.54; Ti 1.47 2.63 2.53; Mo 1.11 3.26 -2.06; Si -3.39 0.65 -2.07; Si -1.12 -3.26 -2.07; Mo 3.39 -0.66 -2.06; N 1.49 -0.87 3.64; N -0.02 1.73 3.64; N -1.52 -0.88 3.65; Si -0.03 -0.02 -4.36; Si -3.40 -1.97 -2.02; Si 3.35 1.94 -2.14; Si 2.29 3.84 0.29; Si 4.47 0.07 0.29; N 3.00 1.74 3.64; N 0.00 -3.49 3.63; N -3.03 1.74 3.63; Mo 0.00 -2.61 -4.34; Mo -2.27 1.30 -4.34; Si 2.28 -1.30 -4.34; Mo 2.25 1.30 -4.36; Si 0.00 2.62 -4.34; Si -2.25 -1.30 -4.36; Ti 0.00 -1.74 4.80; Ti -1.51 0.87 4.80; Ti 1.49 0.86 4.82; Si 4.48 2.59 -0.07; Mo -4.52 -2.62 0.21; Ti 4.51 2.61 2.39; Ti -4.52 -2.61 2.73; N -2.99 -3.50 3.70; N -4.52 -0.85 3.70; Ti 2.99 -1.74 4.90; Ti -0.02 3.47 4.90; Ti -3.00 -1.74 4.90; N -0.01 -0.01 6.06; Si -2.27 -3.92 -4.34; Si -4.53 -0.02 -4.34; Ti 4.50 0.87 4.86; Ti 2.99 3.48 4.86; Si 1.12 0.65 -6.61; Mo -1.13 -0.66 -6.62; Mo -4.51 -2.61 -4.33; Si 4.52 2.62 -4.35; N 1.51 2.61 6.10; N 3.01 0.01 6.10; N 1.49 -2.63 6.10; N -1.54 2.61 6.10; N -1.50 -2.63 6.10; N -3.03 0.01 6.10; Si -5.63 -3.26 -2.01; Mo 5.65 3.27 -2.10; Si 1.11 -1.96 -6.62; Si -1.15 1.94 -6.62; Mo 3.38 -0.66 -6.61; Mo 1.12 3.26 -6.61; Si -1.11 -3.25 -6.62; Si -3.38 0.65 -6.62; Ti 1.51 -0.88 7.30; Ti -0.01 1.75 7.30; Ti -1.53 -0.89 7.30; Si 3.36 1.95 -6.61; Si -3.39 -1.97 -6.60; Si 6.67 3.86 0.29; N -6.04 -3.50 3.71; N 4.50 2.61 6.10; N -4.52 -2.61 6.14; Ti 3.00 1.74 7.35; Ti 0.00 -3.49 7.34; Ti -3.02 1.74 7.34; Ti 6.00 3.48 4.85; N 1.51 0.88 8.49; N -0.01 -1.77 8.50; N -1.53 0.87 8.50; Ti -3.02 -3.49 7.40; Ti -4.53 -0.88 7.40; Si -0.02 -0.01 -8.95; Si -6.77 -3.92 -4.35; Mo 2.24 1.30 -8.85; N 3.01 -1.74 8.56; N -3.01 -1.74 8.56; N -0.02 3.48 8.56; Si -5.62 -3.25 -6.60; Si 2.26 -1.30 -8.89; Si -0.01 2.61 -8.89; Mo 0.00 -2.61 -8.89; Mo -2.26 1.30 -8.89; Mo 5.64 3.26 -6.60; Si -2.25 -1.30 -8.94; Ti -0.01 -0.01 9.47; N 2.99 3.48 8.57; N 4.51 0.86 8.57; Si -2.26 -3.92 -8.89; Si -4.52 -0.01 -8.89; Ti 1.49 -2.60 9.67; Ti -1.51 2.59 9.67; Ti -6.01 -3.48 7.38; Ti 2.97 -0.01 9.70; Ti 1.47 2.58 9.70; Ti -1.49 -2.59 9.71; Ti -2.99 -0.01 9.71; Si 4.53 2.63 -8.82; Mo -4.50 -2.61 -8.85; N 6.00 3.48 8.56; Ti -4.50 -2.61 9.77; Ti 4.49 2.60 9.80; Mo -1.13 -0.66 -11.17; Si 1.19 0.69 -11.23; Si 1.14 -2.00 -11.22; Si -1.17 1.99 -11.22; Si 3.40 1.97 -10.89; Mo 3.39 -0.66 -11.09; Mo 1.11 3.27 -11.09; Si -1.09 -3.34 -11.24; Si -3.44 0.71 -11.24; Si -6.79 -3.93 -8.83; Si -3.42 -1.98 -11.21; Si -5.66 -3.28 -10.92; Mo 5.64 3.27 -11.07"}, "run_times": ["relaxations with the learned potential PET-MAD, which propose the guest's sites, 3 runs (81 to 135 atoms): 51 to 189 s each on 16 vCPUs (AMD EPYC, Intel Xeon).", "r²SCAN relaxation, 11 runs (81 to 135 atoms): 46 to 1,244 s each on 8 vCPUs (AMD EPYC, Intel Xeon).", "r²SCAN single point, with a search for lower electronic states, in the DFT code, 4 runs (81 atoms): 222 to 1,139 s each on 8 vCPUs (AMD EPYC, Intel Xeon).", "PBEsol stresses of the perfect crystal, for its lattice, in the DFT code (3 atoms): 20 s on 16 vCPUs (AMD EPYC).", "PBEsol single point, with a search for lower electronic states, in the DFT code, 4 runs (81 atoms): 78 to 692 s each on 8 vCPUs (AMD EPYC, Intel Xeon).", "RPBE stresses of the perfect crystal, for its lattice, in the DFT code (3 atoms): 19 s on 16 vCPUs (AMD EPYC).", "RPBE single point, with a search for lower electronic states, in the DFT code, 4 runs (81 atoms): 88 to 306 s each on 8 vCPUs (AMD EPYC, Intel Xeon).", "r²SCAN single point, with a search for lower electronic states, in the DFT code, 2 runs (135 atoms): 37 to 137 s each on one H200.", "r²SCAN single point, with a search for lower electronic states, in the DFT code, 6 runs (135 atoms): 460 to 1,331 s each on 16 vCPUs (AMD EPYC, Intel Xeon).", "PBEsol single point, with a search for lower electronic states, in the DFT code, 5 runs (135 to 432 atoms): 20 to 82 s each on one H100.", "PBEsol single point, with a search for lower electronic states, in the DFT code, 2 runs (135 atoms): 19 to 51 s each on one H200.", "RPBE single point, with a search for lower electronic states, in the DFT code, 7 runs (135 to 432 atoms): 21 to 63 s each on one H100.", "r²SCAN relaxation (135 atoms): 44 s on one H200.", "r²SCAN relaxation, 5 runs (135 to 432 atoms): 14 to 42 s each on one H100.", "r²SCAN single point, with a search for lower electronic states, in the DFT code, 4 runs (135 to 432 atoms): 49 to 135 s each on one H100.", "rev-vdW-DF2 stresses of the perfect crystal, for its lattice, in the DFT code (3 atoms): 36 s on 16 vCPUs (Intel Xeon).", "rev-vdW-DF2 single point, with a search for lower electronic states, in the DFT code, 2 runs (81 atoms): 104 to 112 s each on 8 vCPUs (AMD EPYC).", "rev-vdW-DF2 single point, with a search for lower electronic states, in the DFT code, 2 runs (432 atoms): 22 to 34 s each on one H100."]}